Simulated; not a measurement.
{"formula": "ZnSe", "space_group": "R3m", "property": "Pockels effect", "method": {"name": "r²SCAN perturbation theory for χ⁽²⁾, the Raman tensors, the Born charges and the vibrations at Γ, in a clamped cell at 0 K and at low optical frequency", "program": "The DFT code, with our own scripts for combining those by Veithen, Gonze and Ghosez's formula", "known_error": "In our tests on ten bulk crystals with gaps over 1.5 eV in r²SCAN, a main entry was typically 16% from the measured one and 0.6 to 1.3 times it, but three or four times off against films of AlN and GaN, and other entries were rougher."}, "notes": ["r is in Voigt's notation, with x along a and z along c. Symmetry gives the entries that aren't listed, and all change sign in the inverted crystal.", "Each largest value is over all polarisations of the light and directions of the field. The field's sense, which isn't given, is the one that makes r positive, and its parts' signs follow that.", "A field E changes the refractive index n by −n³rE/2.", "The remaining notes are on the crystal's structure and ground state.", "The gap in r²SCAN is typically 20 to 30% too narrow, by our tests."], "structure": {"cell": {"a": 4.004, "c": 58.965}, "sites": [["Zn", "3a", 0, 0, 0], ["Zn", "3a", 0, 0, 0.1112], ["Zn", "3a", 0, 0, 0.2224], ["Zn", "3a", 0, 0, 0.3889], ["Zn", "3a", 0, 0, 0.6112], ["Zn", "3a", 0, 0, 0.8334], ["Se", "3a", 0, 0, 0.0416], ["Se", "3a", 0, 0, 0.1528], ["Se", "3a", 0, 0, 0.264], ["Se", "3a", 0, 0, 0.4306], ["Se", "3a", 0, 0, 0.6528], ["Se", "3a", 0, 0, 0.8751]], "relaxed_in": "r²SCAN", "starting_structure": "a calculated one from the Alexandria database"}, "values": {"largest_r_pm_per_V": 2.8, "largest_n3r_pm_per_V": 45.2, "largest_n3r_over_the_permittivity_along_the_field_pm_per_V": 4.75, "of_the_largest_r": {"light_polarised": "along c", "field": "along c", "electrons_part_pm_per_V": 2.53, "ions_part_pm_per_V": 0.27, "clamped_permittivity_along_the_field": 9.51, "vibrations_that_give_most": [{"frequency_cm-1": 204, "part_pm_per_V": 0.26, "kinetic_energy": "55% on Zn and 45% on Se"}]}, "r_pm_per_V": {"r33": -2.8, "r13": 1.35, "r51": 1.34, "r22": 0.68}, "electrons_parts_pm_per_V": {"r33": -2.53, "r13": 1.2, "r51": 1.19, "r22": 0.63}, "ions_parts_pm_per_V": {"r33": -0.27, "r13": 0.16, "r51": 0.15, "r22": 0.06}, "refractive_indices_for_light_polarised": {"across c": 2.523, "along c": 2.528}}, "measured": ["Measured on ZnSe (F-43m): refractive index 2.4 (infrared).", "Measured on ZnSe (F-43m): refractive index 2.61 (at 600 nm, CVD material).", "Measured on ZnSe (zincblende, F-43m): refractive index 2.66 (wavelength within 546-633 nm).", "Measured on ZnSe (F-43m): refractive index 2.44 (at 2000 nm, 298 K).", "Measured on ZnSe (cubic, F-43m): refractive index 2.6 (single crystal, at 633 nm).", "Measured on ZnSe (phase not stated): refractive index 2.39 (single crystal, at 10600 nm, cubic)."], "ground_state": {"method": "r²SCAN", "program": "dft", "energy_above_hull_meV_per_atom": 0, "magnetic_order": "none"}, "notes_on_the_results": {"notes": ["The electrons' response keeps r²SCAN's own gap, which is about 1.9 eV on its k-mesh, though a mesh can miss the band edges. The cell is clamped, as above its acoustic resonances, so the part that a piezoelectric strain adds is left out.", "The product n³r is largest for about the same light and field as r.", "The ratio of n³r to the clamped permittivity along the field is largest for about the same light and field as r."]}, "run_times": {"this_property": ["r²SCAN DFPT Raman tensors and χ⁽²⁾ with their ground state (12 atoms, 49 k-points, 392-point k-mesh for the density and further k-points of its own for the field's response): 26 min on 16 vCPUs (Intel Xeon).", "r²SCAN DFPT Γ-point phonons, permittivity and Born charges with their ground state (12 atoms, 64 k-points, 432-point k-mesh for the density and further k-points of its own for the field's response): 1.7 min on 16 vCPUs (AMD EPYC).", "Together these used 7.3 vCPU-hours."]}}